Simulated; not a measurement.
{"formula": "MgNi5Al6", "space_group": "Cmmm", "property": "plasma frequency and Fermi velocity", "method": {"name": "r²SCAN", "program": "The DFT code and BoltzTraP2 26.3.1", "known_error": "In our tests on 28 metals, its plasma frequencies missed the measured ones by 13% in the median and were mostly too high, most of all in the magnets Fe and FeSn, at 1.7 and 2.6 times the measured."}, "notes": ["BoltzTraP2 interpolated the bands from 605 irreducible k-points. The sums over the Fermi surface are at 300 K, without spin–orbit coupling. The plasma frequency is Drude's, unscreened. All electrons are taken to have one mean free path λ, which isn't calculated. Correlations that make electrons heavier are left out."], "values": {"plasma_frequency_eV": 5.32, "rms_fermi_velocity_1e5_m_per_s": 6.66, "resistivity_times_mean_free_path_1e-16_ohm_m2": 12.2, "lowest_plasma_frequency_eV": 4.96, "highest_plasma_frequency_eV": 5.97, "resistivity_times_mean_free_path_along_best_axis_1e-16_ohm_m2": 9.98, "resistivity_times_mean_free_path_along_worst_axis_1e-16_ohm_m2": 13.9}, "structure": {"cell": {"a": 4.105, "b": 12.344, "c": 5.933}, "sites": [["Mg", "2a", 0, 0, 0], ["Ni", "2d", 0, 0, 0.5], ["Ni", "4i", 0, 0.3373, 0], ["Ni", "4j", 0, 0.3347, 0.5], ["Al", "4l", 0, 0.5, 0.2725], ["Al", "8n", 0, 0.1744, 0.26]], "relaxed_in": "r²SCAN", "starting_structure": "a calculated one from the Alexandria database"}, "ground_state": {"method": "r²SCAN", "program": "dft", "energy_above_hull_meV_per_atom": 103, "magnetic_order": "none"}, "notes_on_the_results": {"notes": ["The plasma frequency is 5.97 eV along a, 4.97 along c and 4.96 along b, with a root mean square of 5.32. On their own k-mesh, these sums have 0.31 states per eV and atom at the Fermi level.", "The resistivity times λ is 9.98 × 10⁻¹⁶ Ω m² along a, 13.6 along c and 13.9 along b, with a harmonic mean of 12.2."]}, "run_times": {"this_property": ["r²SCAN single point with band energies, 5 runs (12 atoms, 320 k-points): from 6 s (bands at 99 k-points) to 22 s (bands at 320 k-points) on 16 vCPUs, summing to 70 s.", "BoltzTraP2, band interpolation and Boltzmann transport, 3 runs (12 atoms, 6 bands): from 11 s (99 irreducible k-points) to 17 s (605 irreducible k-points) on 4 vCPUs (AMD EPYC), summing to 39 s.", "Together these used 21 vCPU-minutes."]}}